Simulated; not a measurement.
{"formula": "CaPtZn4", "space_group": "F-43m", "property": "effective masses", "method": {"name": "r²SCAN without spin–orbit coupling or phonons, as the bare bands' conductivity masses, averaged over each edge's carriers at 300 K", "program": "The DFT code and BoltzTraP2 26.3.1", "known_error": "Our tests don't cover masses that fail their checks, or that are from a gap under 0.1 eV."}, "notes": ["Carrier masses, by BoltzTraP2 on the DFT code's bands in r²SCAN without spin–orbit coupling, whose gap is 0.08 eV. They are averaged over the carriers in all of a band edge's valleys at 300 K, with one relaxation time. The figures in these notes are only a guide, and aren't given as values.", "The remaining notes are on the crystal's structure and ground state.", "In an intermetallic compound, boride, carbide or silicide of a transition metal, the gap in r²SCAN can be too wide as well as too narrow."], "caution": "Some of these results are doubtful; see the notes after them.", "structure": {"cell": {"a": 7.196}, "sites": [["Ca", "4a", 0, 0, 0], ["Pt", "4c", 0.25, 0.25, 0.25], ["Zn", "16e", 0.6238, 0.6238, 0.6238]], "relaxed_in": "r²SCAN", "starting_structure": "a calculated one from the Alexandria database"}, "values": {"electron_mass_mₑ": null, "hole_mass_mₑ": null}, "ground_state": {"method": "r²SCAN", "program": "dft", "energy_above_hull_meV_per_atom": 37, "magnetic_order": "none"}, "notes_on_the_results": {"notes": ["Electrons, whose edge lies at X: 0.46 mₑ in all directions. Their density-of-states mass, with all bands and valleys, is 1.00 mₑ. At the edge's own wavevector, the next band lies 2.21 eV higher. Among the states within 0.1 eV of the edge, that vertical distance falls to about 2.08 eV.", "Holes, whose edge lies at W: 0.11 mₑ in all directions. Their density-of-states mass, with all bands and valleys, is 0.45 mₑ. At the edge's own wavevector, the next band lies 2.66 eV lower. Among the states within 0.1 eV of the edge, that vertical distance falls to about 2.50 eV.", "With a gap under 0.1 eV the masses are unsure, since a slight error in the levels could close it, or change a light mass greatly."]}, "run_times": {"this_property": ["r²SCAN single point with band energies, 6 runs (6 atoms, 8×8×8 k-mesh): from 11 s (bands at 29 k-points) to 21 s (bands at 320 k-points) on 4 vCPUs (AMD EPYC), summing to 97 s.", "BoltzTraP2, band interpolation and Boltzmann transport (6 atoms, 2 bands, 402 irreducible k-points): 15 s on 4 vCPUs (AMD EPYC).", "Together these used 7.5 vCPU-minutes."]}}